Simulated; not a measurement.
{"property": "capture of carriers at a defect's level", "host": "Hf₀.₅Zr₀.₅O₂ in hafnia's polar orthorhombic form, with Hf and Zr in alternate (001) planes", "formula": "HfZrO4", "space_group": "Pc", "defect": "Mg on a site of Hf", "symbol": "Mg_Hf", "level": "(0/-1)", "series": ["Capture at the levels of Mg_Hf in Hf₀.₅Zr₀.₅O₂ in hafnia's polar orthorhombic form, with Hf and Zr in alternate (001) planes", "Capture at the (0/-1) level of Mg_Hf in Hf₀.₅Zr₀.₅O₂ in hafnia's polar orthorhombic form, with Hf and Zr in alternate (001) planes, alone and with a neighbouring defect", "Capture at the (0/-1) level of defects on a site of Hf in Hf₀.₅Zr₀.₅O₂ in hafnia's polar orthorhombic form, with Hf and Zr in alternate (001) planes", "Capture at the (0/-1) level of Mg on a cation's site, in several hosts"], "method": "Every value is calculated by DFT, and not measured, in our plane-wave PAW DFT code. Each is under its method's name: the screened hybrid HSE06; DD-r²SCAN, which is r²SCAN with a share of 1/ε∞ = 0.205 of unscreened exact exchange; the middle-range hybrid HISS; or plain r²SCAN, whose gap is too narrow. The cell has 144 sites, on r²SCAN's lattice, with one mean-value k-point and smooth cutoffs centred on 510 eV (HSE06 and HISS) and 540 eV (DD-r²SCAN and r²SCAN). Each charge's start came from a search of many sites, shapes and spins in r²SCAN and HSE06, on an earlier build. HSE06 relaxed those starts. To find two states that a downhill path joins, one charge's structure is then given the other charge and relaxed. Each method relaxed both states at those spins, and followed each along the line through the minima, with closed shells kept unpolarised. Lower electronic states were searched for at both minima's structures, and not at the other points. The points take a looser SCF tolerance than the default, which moved a test's energy by under 0.2 meV. Where the carrier leaves its orbital on the defect, the difference of the two curves is extended as a straight line. Levels have Kumagai and Oba's correction (Phys. Rev. B 89, 195205), and count from that method's own band edges. The ions beyond the cell are added, as a second vibration that a point charge displaces, to the relaxation energies, Huang–Rhys factors, light, barriers and cross-sections. Cross-sections follow Alkauskas, Yan and Van de Walle (Phys. Rev. B 90, 075202), on each method's anharmonic curves. All take HSE06's electron–phonon coupling with the bands within 26 meV of the edge, uncorrected for the cell's charge, and a point charge's Sommerfeld factor at HSE06's harmonic mean mass. That analysis is by our own code. There is no spin–orbit coupling, dispersion term, vibrational entropy or narrowing of the gap by vibrations.", "lab_check": {"result": "This kind missed most of the marks that were set before it was compared with measurements. Only its levels passed. The figures are HSE06's, mostly for Si, Ge and GaN, and no gate oxide or silicon nitride was checked.", "levels": "Passed in HSE06 and DD-r²SCAN, and missed in the other two. 55 of 57 were found, and missed by 0.13 eV on average (10% of the gap), and by up to 0.67. DD-r²SCAN's missed by 0.13, HISS's by 0.18 and r²SCAN's by 0.28. Differences within a host missed by 0.14 eV, which is 90% of their mean size, though those over 0.2 eV had the right sign in 93% of pairs. The only three in oxides (Ga₂O₃ and ZnO) were all about 0.4 eV too shallow (34 to 71% of their depth). HSE06's gaps of GaN and AlN are 8% too narrow, and the other hybrids' 5 to 16% too wide. Oxides' gaps may be further off.", "relaxation_energies": "Missed. 20 were too large by 0.17 eV on average (53% of the measured mean), as an offset and not a factor, and the other hybrids' were larger still. In GaN about 0.07 eV of that comes from how the measured ones are defined. Changes within a host were good to 28%, and those over 0.1 eV had the right sign in 96% of pairs. Ten phonon energies were 37% too low, largely as they leave out the ions beyond the cell.", "light": "Missed. All 16 energies were too low, by 0.45 eV on average (17%; DD-r²SCAN's missed by 12% and HISS's by 11%) and by up to 1.3 in ZnO, though changes over 0.2 eV within a host all had the right sign. Ten widths in GaN were within 11% on average, but their order was unreliable.", "cross_sections": "Missed badly. 30 of 44 got a value. The 16 that release under three times their relaxation energy were off by a median factor of 10, and by up to 10⁵. The other 14 were off by a median factor of about 6,000, and by up to 10¹⁰ or more, nearly all too low, as were all 7 at attractive centres.", "barriers": "Missed. The cross-sections' own had a value for only 11, which missed by 0.02 eV on average, or as much as their size. Of the 16 classical barriers on the curves, 8 were under 0.1 eV, and the rest were 0.12 to 2.3 eV. So a high barrier or a small cross-section here doesn't show that the real capture is slow."}, "known_error": "A random sample, of 69 levels of 25 defects, was repeated in HSE06 in a cell about twice as large, at one k-point. In gaps over 2 eV the levels moved by 0.3% of the gap on average, the relaxation energies by 1.5% of their mean and the barriers by 5% of theirs. In narrower gaps those were 1.3%, 7% and 27%, the last mostly in a few cases. Cross-sections typically moved under twofold, but at worst by over 10⁵ (in Ge). By the later, fuller set of those repeats, about one in nine distances between the minima, and one in seven Huang–Rhys factors, moved by 10% or more. Searching 26 crossings in all coordinates changed their barriers by about 20% of their mean, and lowered 5 by over 0.1 eV. In a small cell, VASP's HSE06 repeated 172 sums of the two relaxation energies to 0.3% of their mean in the wider gaps, and to 0.5% in the narrower. In one more it ended in another electronic state, and was 55% higher. A barrier that rests on an extended curve is rough. Searching 61 defects again, with three times the random moves, found a lower state at 7 of their 183 stable charges (4%).", "definitions": "Q is the mass-weighted distance along the straight line from the higher charge's minimum (x = 0) to the lower's (x = 1). A charge's relaxation energy is its energy at the other's structure above its own minimum. Its phonon energy is from the cell's curvature along Q about that minimum, and its Huang–Rhys factor counts the phonons in its relaxation. A barrier on the curves is the least classical energy at which the two states meet, with the carrier at its band's edge. Tunnelling or a crossing off the line can make a real activation energy far lower, and a repulsive centre's field adds to it. Marcus's is (released − λ)²/4λ, for the mean relaxation energy λ, where the two are within twofold. A capture is inverted if it releases more than the final charge's relaxation energy. Light's energies are vertical ones, between the level and that band's edge. They're given where they lie in the gap and both charges keep the carrier on the defect, and don't show that it glows. A width is at half height, for a Gaussian. It takes one vibration along the line for all those in the cell, and so is narrower than they would give wherever soft and stiff ones both take part. A cross-section is for direct capture by many phonons alone, into one final structure, and is the coefficient over √(3kT/m), with the density-of-states mass. It leaves out capture through excited or hydrogen-like states, other vibrations, Auger capture and light, so a real one can be far larger. The carrier is taken to be in its band, though many oxides trap holes by themselves. A host's atom between the sites, with an empty site beside it, has sometimes just swung aside by about 1 Å, with its bonds whole. A small v is a vacancy.", "notes_with_values_in_HSE06_unless_they_name_another_method": ["In this host HSE06 traps a hole with no defect, about 0.35 eV from its band's edge. So a defect binds one only by as much as its level is deeper than that.", "Some of these results are doubtful; see the notes after them."], "band_gap_eV": {"HSE06": 5.62, "DD-r²SCAN": 6.33, "HISS": 6.49, "r²SCAN": 4.47}, "level_above_valence_band_eV": {"HSE06": 1.75, "DD-r²SCAN": 1.85, "HISS": 2.24, "r²SCAN": 0.71}, "distance_between_the_minima_u½Å": {"HSE06": 5.66, "DD-r²SCAN": 5.58, "HISS": 5.65, "r²SCAN": 5.5}, "longest_move_of_an_atom_Å": {"HSE06": 0.97, "DD-r²SCAN": 0.96, "HISS": 0.99, "r²SCAN": 0.93}, "part_of_each_relaxation_energy_from_ions_beyond_the_cell_eV": 0.29, "states": [{"charge": 0, "net_spin_μB": 0, "structure_in_HSE06": "One Mg lies 0.31 Å from a 7-fold site of Hf, with 7 O at 1.98 to 2.38 Å. Of the host's other atoms, these have drawn together: O–O from 2.72 to 1.46 Å. Of the host's other atoms, these have drawn apart: O–Hf from 2.14 to 3.27 Å.", "relaxation_is_a_rough_one_from_an_extended_curve_in": "HSE06, DD-r²SCAN and HISS", "relaxation_energy_eV": {"HSE06": 3.05, "DD-r²SCAN": 2.99, "HISS": 3.83, "r²SCAN": 1.44}, "phonon_energy_meV": {"HSE06": 78, "DD-r²SCAN": 78, "HISS": 86, "r²SCAN": 69}, "Huang_Rhys_factor": {"HSE06": 39.0, "DD-r²SCAN": 38.0, "HISS": 45.0, "r²SCAN": 20.0}}, {"charge": -1, "net_spin_μB": 1, "structure_in_HSE06": "One Mg lies on a 7-fold site of Hf, with 7 O at 2.10 to 2.53 Å.", "relaxation_is_a_rough_one_from_an_extended_curve_in": "HSE06, DD-r²SCAN, HISS and r²SCAN", "relaxation_energy_eV": {"HSE06": 4.32, "DD-r²SCAN": 4.55, "HISS": 4.91, "r²SCAN": 4.0}, "phonon_energy_meV": {"HSE06": 34, "DD-r²SCAN": 36, "HISS": 38, "r²SCAN": 32}, "Huang_Rhys_factor": {"HSE06": 120.0, "DD-r²SCAN": 120.0, "HISS": 130.0, "r²SCAN": 120.0}}], "electron_capture": {"reaction": "Mg_Hf(0) + e⁻ → Mg_Hf(-1)", "centre": "neutral", "energy_released_eV": {"HSE06": 3.87, "DD-r²SCAN": 4.48, "HISS": 4.25, "r²SCAN": 3.76}, "barrier_rests_on_an_extended_curve_in": "HSE06, DD-r²SCAN, HISS and r²SCAN", "barrier_on_the_curves_eV": {"HSE06": 0.02, "DD-r²SCAN": 0.0, "HISS": 0.04, "r²SCAN": 0.01}, "Marcus's_barrier_eV": {"HSE06": 0.0, "DD-r²SCAN": 0.03, "HISS": 0.0}, "no_cross_section": "No usable electron–phonon coupling was obtained."}, "hole_capture": {"reaction": "Mg_Hf(-1) + h⁺ → Mg_Hf(0)", "centre": "attractive", "energy_released_eV": {"HSE06": 1.75, "DD-r²SCAN": 1.85, "HISS": 2.24, "r²SCAN": 0.71}, "Marcus's_barrier_eV": {"HSE06": 0.25, "DD-r²SCAN": 0.24, "HISS": 0.26}, "no_cross_section": "No usable electron–phonon coupling was obtained."}, "agreement_between_methods": {"the_level_lies": {"in the gap's lower half": "HSE06, DD-r²SCAN, HISS and r²SCAN"}, "the_lower_barrier_on_the_curves_is": {"the electron's": "HSE06, DD-r²SCAN, HISS and r²SCAN"}, "the_electron's_capture_is": {"not inverted": "HSE06, DD-r²SCAN, HISS and r²SCAN"}, "the_hole's_capture_is": {"not inverted": "HSE06, DD-r²SCAN, HISS and r²SCAN"}, "range_of_λ_among_the_hybrids_as_percent_of_its_mean": 17}, "atoms_in_HSE06": {"orbital_that_takes_the_carrier": "By Löwdin's projections at x = 0.44 and one k-point, which can make like atoms differ, it has 47% on O1 (mostly p) and 35% on O6 (mostly p), and 2% on the half of the atoms that is furthest from the defect.", "bonds_and_near_distances_that_change_most_Å_from_0_to_-1": ["O6–O1 1.459 → 2.668", "O1–Hf2 3.268 → 2.265", "Zr2–O6 2.872 → 3.194", "Zr1–O6 2.311 → 2.081", "O6–Mg1 2.335 → 2.156", "O6–Hf1 2.153 → 1.997"], "columns": "atom | place at x = 0, in Å from the defect's middle | move to x = 1, in Å | moments at x = 0 and 1, in μB | Bader charges likewise", "nearest_atoms": ["Mg1 | 0.00 0.00 0.00 | 0.10 -0.19 -0.05 | 0.00 0.01 | 1.77 1.77", "O1 | 0.04 -1.68 -1.04 | -0.96 -0.13 0.12 | 0.00 0.80 | -0.76 -0.88", "O2 | -1.43 0.80 1.11 | 0.03 -0.04 -0.04 | 0.00 0.00 | -1.42 -1.41", "O3 | 1.26 1.17 1.12 | 0.01 -0.03 0.00 | 0.00 0.00 | -1.42 -1.41", "O4 | 1.11 1.12 -1.48 | -0.01 0.05 0.01 | 0.00 0.00 | -1.42 -1.42", "O5 | 0.54 -1.23 1.75 | 0.00 -0.03 -0.02 | 0.00 0.01 | -1.37 -1.38", "O6 | 1.49 -1.47 -1.04 | 0.22 0.16 0.09 | 0.00 0.04 | -0.80 -1.38", "O7 | -1.65 0.82 -1.50 | -0.02 0.02 -0.04 | 0.00 0.02 | -1.38 -1.36", "Zr1 | 2.27 -0.18 -2.80 | -0.02 -0.08 0.12 | 0.00 0.00 | 2.74 2.74", "O8 | -3.41 -1.28 -0.91 | -0.05 0.01 0.00 | 0.00 0.07 | -1.39 -1.35", "Hf1 | 2.66 -3.05 -0.17 | -0.05 0.14 -0.03 | 0.00 0.00 | 2.77 2.77", "Zr2 | -0.22 -2.94 -2.83 | -0.10 -0.01 0.03 | 0.00 0.00 | 2.73 2.73", "Hf2 | -2.78 -3.01 -0.08 | 0.09 0.03 -0.06 | 0.00 0.00 | 2.75 2.77"]}, "curves_in_HSE06": {"columns": "x | Q in u½Å | the cell's energy in eV above its own minimum, of Mg_Hf(0) | of Mg_Hf(-1). Brackets mark a point that the curve leaves out, as one charge's electrons are changing their state there or before it, and a dash one that wasn't obtained.", "points": ["-0.27 | -1.51 | 2.665 | –", "-0.21 | -1.20 | 1.454 | –", "-0.15 | -0.86 | 0.635 | –", "-0.10 | -0.58 | 0.252 | (4.157)", "0.00 | 0.00 | 0.000 | (3.775)", "0.11 | 0.63 | 0.189 | 2.832", "0.22 | 1.26 | 0.604 | 1.882", "0.33 | 1.89 | 1.093 | 1.211", "0.44 | 2.51 | 1.568 | 0.776", "0.56 | 3.14 | 1.970 | 0.497", "0.67 | 3.77 | 2.263 | 0.313", "0.78 | 4.40 | 2.433 | 0.169", "0.89 | 5.03 | (2.512) | 0.051", "1.00 | 5.66 | (2.557) | 0.000", "1.19 | 6.74 | (2.738) | 0.204", "1.32 | 7.47 | (3.094) | 0.633", "1.46 | 8.25 | (3.852) | 1.455", "1.58 | 8.95 | – | 2.683"]}, "host_crystal": {"primitive_cell_Å": ["0.0000 5.0511 0.0000", "-0.0077 0.0000 5.0781", "5.2654 0.0000 -0.0080"], "supercell_matrix": [[-2, 1, -1], [1, -2, -1], [-1, -2, 1]], "nearest_image_Å": 12.5, "means_over_directions_in_r²SCAN": {"optical_permittivity": 4.88, "static_permittivity": 23.6, "mean_longitudinal_optical_phonon_meV": 83}, "masses_of_one_band_and_valley_in_HSE06": {"electron": {"density_of_states": 1.8, "harmonic_mean": 1.8}, "hole": {"density_of_states": 2.5, "harmonic_mean": 1.7}}}, "notes_on_the_results": {"notes_with_values_in_HSE06_unless_they_name_another_method": ["The search for starts, in HSE06 or r²SCAN, met a state a little under its own lowest Mg_Hf(0), at this charge or another, in which the host had rearranged further or another defect had formed. That state wasn't taken as a start.", "At the other charge's structure Mg_Hf(0) has a lower electronic state than the one whose values are given: by 0.42 eV in r²SCAN (net spin 2 μB).", "Mg_Hf(-1) is never the lowest charge (a negative U), by at least 0.33 eV: 0 and -2 are equal at 1.42 eV from the valence band's edge.", "When the search's Mg_Hf(0), which is 0.73 eV above the lowest, was given an electron, it relaxed to a state 0.36 eV above the lowest Mg_Hf(-1).", "In HSE06, DD-r²SCAN and HISS an atom moves by over 0.6 Å, so one straight vibration describes the change only roughly.", "In r²SCAN the relaxation energy of Mg_Hf(0) is from a calculated point that the curves leave out, where the carrier has partly spread. The extended curve passes above it, at 1.96 eV, since the spreading lowers that point and the extension can overshoot.", "In r²SCAN a curve has a hump between the minima, so the straight line is a poor path, and its barriers, phonon energies and cross-sections may be far off."]}, "run_times": ["HSE06 relaxation and search for lower electronic states in our DFT code, 4 runs (144 atoms): 25 to 82 s each on one H200.", "HSE06 in our DFT code: both charges' relaxations, the points of both curves, and the searches for lower electronic states (144 atoms): 278 s on one H200.", "HSE06 relaxation of the perfect supercell, and band edges in the primitive cell, in our DFT code (144 atoms): 24 s on one H200.", "HSE06 electron–phonon couplings with the band edges in our DFT code (144 atoms): 53 s on one H200.", "DD-r²SCAN in our DFT code: both charges' relaxations, the points of both curves, and the searches for lower electronic states (144 atoms): 302 s on one H200.", "DD-r²SCAN relaxation of the perfect supercell, and band edges in the primitive cell, in our DFT code (144 atoms): 24 s on one H200.", "HISS in our DFT code: both charges' relaxations, the points of both curves, and the searches for lower electronic states (144 atoms): 401 s on one H200.", "HISS relaxation of the perfect supercell, and band edges in the primitive cell, in our DFT code (144 atoms): 34 s on one H200.", "r²SCAN in our DFT code: both charges' relaxations, the points of both curves, and the searches for lower electronic states (144 atoms): 1,123 s on 32 vCPUs (AMD EPYC).", "r²SCAN relaxation of the perfect supercell, and band edges in the primitive cell, in our DFT code (144 atoms): 17 s on 32 vCPUs (AMD EPYC)."]}